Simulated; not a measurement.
{"series": "XPS lines: the O vacancy in a stack of amorphous HfO₂ on amorphous In₃GaZn₂O₈, by its depth at interface 1, amorphous In₃GaZn₂O₈ under amorphous HfO₂", "what_changes": "its depth. The atom with the hole differs too, as each member says", "about": "These values are gathered from the members' own records, and the series may have further members that aren't given here. A pair of members is compared in the methods that have both. The methods disagree on it if two put it in opposite orders, each by more than any stated margin, and it's otherwise too close to tell if one is within that margin. Signs are counted likewise. A percentage is null where the mean size is within the margin. Agreement between methods doesn't show that they're right.", "quantities": [{"quantity": "the change that the defect makes in an atom's In 3d binding energy, in eV, with the defect in charge 0", "methods_and_checks": ["XPS binding energies by ΔSCF in VASP 6.6.1, with plane waves to 420 eV and PAW potentials, in the screened hybrid HSE06, the meta-GGA r²SCAN and the GGA PBEsol, each self-consistent. A binding energy is the total energy with one core electron taken from one atom, less the ground state's, with the atoms held. The valence electrons relax about the hole. The hole is spherical and has no spin, and the other core electrons are frozen, so there are no multiplets, spin–orbit splittings, satellites or widths. The structures were relaxed beforehand in our DFT code's HSE06. The runs have the one k-point (¼, ¼, ¼). The electron leaves the cell, and the hole's periodic images are removed by this study's own solution of Komsa and Pasquarello's model, with the layers' calculated optical permittivities. That leaves a lone hole at its nearest interface, with the thick layer on each side going on for ever, and with any layer of under 8.5 Å between them as it is. No layer has free carriers. The defect has the lowest form that a search found near its site, from starts that were built by rule or proposed by learned potentials. It's named as it was built, and its bonds show what it became. Only a few of the added and near atoms have a hole. Most near ones were picked for a bond to an added atom or for the largest change of their potential in our DFT code, so they aren't typical. Each charge has the spin that a search for lower electronic states found in our DFT code, and keeps it with the hole. Of the charges that stayed at the defect, those given are up to three that HSE06 has lowest as the Fermi level crosses the upper half of the gap of amorphous In₃GaZn₂O₈, with the one at its top, and the neutral one of a bare O vacancy. None under −4 was tried, and those over +4 only for some impurities and added protons. The defect's own images are removed by that model too, with static permittivities, and its cell is lined up with the clean stack at the far atoms. Each binding energy is calculated as a difference from the same line in a gas. A shift uses no measured value. The valence edge of amorphous In₃GaZn₂O₈ is its bulk's, at the layer's middle in the clean stack, in each functional's own bands, and a crystal's includes spin–orbit coupling. Its distance from this cell's last filled level is our DFT code's, with r²SCAN's for PBEsol. A measurement from the Fermi level is higher by that level's height over the edge. Against measurements, this study's HSE06 values (r²SCAN's at metals) were off on average by 0.32 eV (28.4%) in 55 shifts of atoms at interfaces or defects (with the right sign in 50 of the 51 of 0.3 eV or more), 0.33 eV (12.1%) in 16 shifts between layers (with the right sign in 16 of the 16 of 0.3 eV or more) and 0.42 eV (42% of a typical shift of 1 eV) in 38 lines counted from another element's or from a metal's Fermi level. Our marks are 25% with nine right signs in ten for each of the first two groups, and 0.5 eV for the third. By those, the first misses. Without GeO₂'s values, whose miss led us to change Ge's PAW file, the first group was 0.29 eV (26.6%) off, and the first misses. 49 more measured values have no calculated one. A measured peak's assignment to a bonding is itself often inferred, and some were measured on another shell, as Ga's and Ge's 3d. Of the shifts in the first two groups, In's 2 were 0.20 eV (41%) off, too small. As a test of the frozen core, HSE06's shifts between gas molecules were set against all-electron ΔSCF in PySCF: In 3d was, in one shift, within 0.01 eV (1%). Each value is one atom's, in one small model, and atoms of one bonding differ by a few tenths of an eV in a glass. The core is frozen but for the hole."], "members": [{"member": "a vacancy of O (built at O249), 4.0 Å into the amorphous In₃GaZn₂O₈ from interface 1: In5, 2.0 Å from the defect's centre, with bonds to four O and one In", "note": "With the defect in charge 0, the defect has rebonded, and left the site at which it was built; O218 lies 1.4 Å from its own site in the clean stack; 7 bonds beyond the defect's own atoms have formed or broken, so the changes include a rearrangement of the stack.", "HSE06": -0.49, "r²SCAN": -0.46, "PBEsol": -0.36}, {"member": "a vacancy of O (built at O182), 0.4 Å into the amorphous HfO₂ from interface 1: In15, 1.9 Å from the defect's centre, with bonds to four O and one Zn", "HSE06": -0.75, "r²SCAN": -0.68, "PBEsol": -0.6}], "agreement": {"margin": 0.1, "all methods": {"on_each_member's_sign": {"agree": 2, "disagree": 0}, "on_each_pair's_order": {"agree": 1, "disagree": 0}}, "r²SCAN against HSE06": {"on_each_member's_sign": {"agree": 2, "disagree": 0}, "on_each_pair's_order": {"agree": 1, "disagree": 0}, "mean_difference": 0.05, "mean_absolute_difference_as_percent_of_the_mean_size": 8.1, "mean_absolute_difference_in_changes_between_members_as_percent_of_their_mean_size": 15.4}, "PBEsol against HSE06": {"on_each_member's_sign": {"agree": 2, "disagree": 0}, "on_each_pair's_order": {"agree": 1, "disagree": 0}, "mean_difference": 0.14, "mean_absolute_difference_as_percent_of_the_mean_size": 22.6, "mean_absolute_difference_in_changes_between_members_as_percent_of_their_mean_size": 7.7}}}, {"quantity": "the change that the defect makes in an atom's In 3d binding energy, in eV, with the defect in charge +2", "methods_and_checks": ["XPS binding energies by ΔSCF in VASP 6.6.1, with plane waves to 420 eV and PAW potentials, in the screened hybrid HSE06, the meta-GGA r²SCAN and the GGA PBEsol, each self-consistent. A binding energy is the total energy with one core electron taken from one atom, less the ground state's, with the atoms held. The valence electrons relax about the hole. The hole is spherical and has no spin, and the other core electrons are frozen, so there are no multiplets, spin–orbit splittings, satellites or widths. The structures were relaxed beforehand in our DFT code's HSE06. The runs have the one k-point (¼, ¼, ¼). The electron leaves the cell, and the hole's periodic images are removed by this study's own solution of Komsa and Pasquarello's model, with the layers' calculated optical permittivities. That leaves a lone hole at its nearest interface, with the thick layer on each side going on for ever, and with any layer of under 8.5 Å between them as it is. No layer has free carriers. The defect has the lowest form that a search found near its site, from starts that were built by rule or proposed by learned potentials. It's named as it was built, and its bonds show what it became. Only a few of the added and near atoms have a hole. Most near ones were picked for a bond to an added atom or for the largest change of their potential in our DFT code, so they aren't typical. Each charge has the spin that a search for lower electronic states found in our DFT code, and keeps it with the hole. Of the charges that stayed at the defect, those given are up to three that HSE06 has lowest as the Fermi level crosses the upper half of the gap of amorphous In₃GaZn₂O₈, with the one at its top, and the neutral one of a bare O vacancy. None under −4 was tried, and those over +4 only for some impurities and added protons. The defect's own images are removed by that model too, with static permittivities, and its cell is lined up with the clean stack at the far atoms. Each binding energy is calculated as a difference from the same line in a gas. A shift uses no measured value. The valence edge of amorphous In₃GaZn₂O₈ is its bulk's, at the layer's middle in the clean stack, in each functional's own bands, and a crystal's includes spin–orbit coupling. Its distance from this cell's last filled level is our DFT code's, with r²SCAN's for PBEsol. A measurement from the Fermi level is higher by that level's height over the edge. Against measurements, this study's HSE06 values (r²SCAN's at metals) were off on average by 0.32 eV (28.4%) in 55 shifts of atoms at interfaces or defects (with the right sign in 50 of the 51 of 0.3 eV or more), 0.33 eV (12.1%) in 16 shifts between layers (with the right sign in 16 of the 16 of 0.3 eV or more) and 0.42 eV (42% of a typical shift of 1 eV) in 38 lines counted from another element's or from a metal's Fermi level. Our marks are 25% with nine right signs in ten for each of the first two groups, and 0.5 eV for the third. By those, the first misses. Without GeO₂'s values, whose miss led us to change Ge's PAW file, the first group was 0.29 eV (26.6%) off, and the first misses. 49 more measured values have no calculated one. A measured peak's assignment to a bonding is itself often inferred, and some were measured on another shell, as Ga's and Ge's 3d. Of the shifts in the first two groups, In's 2 were 0.20 eV (41%) off, too small. As a test of the frozen core, HSE06's shifts between gas molecules were set against all-electron ΔSCF in PySCF: In 3d was, in one shift, within 0.01 eV (1%). Each value is one atom's, in one small model, and atoms of one bonding differ by a few tenths of an eV in a glass. The core is frozen but for the hole."], "members": [{"member": "a vacancy of O (built at O249), 4.0 Å into the amorphous In₃GaZn₂O₈ from interface 1: In5, 2.2 Å from the defect's centre, with bonds to five O", "note": "With the defect in charge +2, the defect has rebonded, and left the site at which it was built; O218 lies 2.6 Å from its own site in the clean stack; O218 has moved onto the site of O249.", "r²SCAN": 0.48, "PBEsol": 0.43}, {"member": "a vacancy of O (built at O182), 0.4 Å into the amorphous HfO₂ from interface 1: In15, 2.3 Å from the defect's centre, with bonds to five O", "note": "With the defect in charge +2, Hf143 lies 1.6 Å from its own site in the clean stack; 6 bonds beyond the defect's own atoms have formed or broken, so the changes include a rearrangement of the stack.", "HSE06": 0.47, "r²SCAN": 0.43, "PBEsol": 0.41}]}, {"quantity": "the change that the defect makes in an atom's O 1s binding energy, in eV, with the defect in charge +2", "methods_and_checks": ["XPS binding energies by ΔSCF in VASP 6.6.1, with plane waves to 420 eV and PAW potentials, in the screened hybrid HSE06, the meta-GGA r²SCAN and the GGA PBEsol, each self-consistent. A binding energy is the total energy with one core electron taken from one atom, less the ground state's, with the atoms held. The valence electrons relax about the hole. The hole is spherical and has no spin, and the other core electrons are frozen, so there are no multiplets, spin–orbit splittings, satellites or widths. The structures were relaxed beforehand in our DFT code's HSE06. The runs have the one k-point (¼, ¼, ¼). The electron leaves the cell, and the hole's periodic images are removed by this study's own solution of Komsa and Pasquarello's model, with the layers' calculated optical permittivities. That leaves a lone hole at its nearest interface, with the thick layer on each side going on for ever, and with any layer of under 8.5 Å between them as it is. No layer has free carriers. The defect has the lowest form that a search found near its site, from starts that were built by rule or proposed by learned potentials. It's named as it was built, and its bonds show what it became. Only a few of the added and near atoms have a hole. Most near ones were picked for a bond to an added atom or for the largest change of their potential in our DFT code, so they aren't typical. Each charge has the spin that a search for lower electronic states found in our DFT code, and keeps it with the hole. Of the charges that stayed at the defect, those given are up to three that HSE06 has lowest as the Fermi level crosses the upper half of the gap of amorphous In₃GaZn₂O₈, with the one at its top, and the neutral one of a bare O vacancy. None under −4 was tried, and those over +4 only for some impurities and added protons. The defect's own images are removed by that model too, with static permittivities, and its cell is lined up with the clean stack at the far atoms. Each binding energy is calculated as a difference from the same line in a gas, and put on an absolute scale by the measured O 1s at 539.9 eV in H₂O (as given in Huang, J. Chem. Theory Comput., 20, 7990, 2024). A shift uses no measured value. The valence edge of amorphous In₃GaZn₂O₈ is its bulk's, at the layer's middle in the clean stack, in each functional's own bands, and a crystal's includes spin–orbit coupling. Its distance from this cell's last filled level is our DFT code's, with r²SCAN's for PBEsol. A measurement from the Fermi level is higher by that level's height over the edge. Against measurements, this study's HSE06 values (r²SCAN's at metals) were off on average by 0.32 eV (28.4%) in 55 shifts of atoms at interfaces or defects (with the right sign in 50 of the 51 of 0.3 eV or more), 0.33 eV (12.1%) in 16 shifts between layers (with the right sign in 16 of the 16 of 0.3 eV or more) and 0.42 eV (42% of a typical shift of 1 eV) in 38 lines counted from another element's or from a metal's Fermi level. Our marks are 25% with nine right signs in ten for each of the first two groups, and 0.5 eV for the third. By those, the first misses. Without GeO₂'s values, whose miss led us to change Ge's PAW file, the first group was 0.29 eV (26.6%) off, and the first misses. 49 more measured values have no calculated one. A measured peak's assignment to a bonding is itself often inferred, and some were measured on another shell, as Ga's and Ge's 3d. Of the shifts in the first two groups, O's 12 were 0.50 eV (32.1%) off. As a test of the frozen core, HSE06's shifts between gas molecules were set against all-electron ΔSCF in PySCF: O 1s was, on average over 15 shifts, 0.02 eV (1%) off. Each value is one atom's, in one small model, and atoms of one bonding differ by a few tenths of an eV in a glass. The core is frozen but for the hole."], "members": [{"member": "a vacancy of O (built at O249), 4.0 Å into the amorphous In₃GaZn₂O₈ from interface 1: O218, 0.2 Å from the defect's centre, with bonds to three In and one Zn", "note": "With the defect in charge +2, the defect has rebonded, and left the site at which it was built; O218 lies 2.6 Å from its own site in the clean stack; O218 has moved onto the site of O249.", "HSE06": 1.61, "r²SCAN": 1.53, "PBEsol": 1.4}, {"member": "a vacancy of O (built at O257), 0.5 Å into the amorphous In₃GaZn₂O₈ from interface 1: O130, 2.6 Å from the defect's centre, with bonds to two Hf and one Ga", "note": "With the defect in charge +2, 6 bonds beyond the defect's own atoms have formed or broken, so the changes include a rearrangement of the stack.", "HSE06": 0.65, "r²SCAN": 0.6, "PBEsol": 0.54}, {"member": "a vacancy of O (built at O257), 0.5 Å into the amorphous In₃GaZn₂O₈ from interface 1: O195, 4.3 Å from the defect's centre, with bonds to two In, one Ga and one Hf", "note": "With the defect in charge +2, 6 bonds beyond the defect's own atoms have formed or broken, so the changes include a rearrangement of the stack.", "HSE06": 0.7, "r²SCAN": 0.67, "PBEsol": 0.59}, {"member": "a vacancy of O (built at O182), 0.4 Å into the amorphous HfO₂ from interface 1: O129, 2.9 Å from the defect's centre, with bonds to four Hf", "note": "With the defect in charge +2, Hf143 lies 1.6 Å from its own site in the clean stack; 6 bonds beyond the defect's own atoms have formed or broken, so the changes include a rearrangement of the stack.", "HSE06": 0.32, "r²SCAN": 0.29, "PBEsol": 0.27}, {"member": "a vacancy of O (built at O182), 0.4 Å into the amorphous HfO₂ from interface 1: O198, 4.7 Å from the defect's centre, with bonds to four Hf", "note": "With the defect in charge +2, Hf143 lies 1.6 Å from its own site in the clean stack; 6 bonds beyond the defect's own atoms have formed or broken, so the changes include a rearrangement of the stack.", "HSE06": 0.68, "r²SCAN": 0.65, "PBEsol": 0.61}, {"member": "a vacancy of O (built at O187), 4.4 Å into the amorphous HfO₂ from interface 1: O242, 3.5 Å from the defect's centre, with bonds to three Hf", "note": "With the defect in charge +2, the defect has rebonded, and left the site at which it was built; O242 lies 1.4 Å from its own site in the clean stack; O97 lies 2.2 Å from its own site in the clean stack; O97 has moved onto the site of O187; 6 bonds beyond the defect's own atoms have formed or broken, so the changes include a rearrangement of the stack."}, {"member": "a vacancy of O (built at O187), 4.4 Å into the amorphous HfO₂ from interface 1: O97, 0.3 Å from the defect's centre, with bonds to three Hf", "note": "With the defect in charge +2, the defect has rebonded, and left the site at which it was built; O242 lies 1.4 Å from its own site in the clean stack; O97 lies 2.2 Å from its own site in the clean stack; O97 has moved onto the site of O187; 6 bonds beyond the defect's own atoms have formed or broken, so the changes include a rearrangement of the stack.", "PBEsol": 0.4}]}, {"quantity": "the change that the defect makes in an atom's O 1s binding energy, in eV, with the defect in charge 0", "methods_and_checks": ["XPS binding energies by ΔSCF in VASP 6.6.1, with plane waves to 420 eV and PAW potentials, in the screened hybrid HSE06, the meta-GGA r²SCAN and the GGA PBEsol, each self-consistent. A binding energy is the total energy with one core electron taken from one atom, less the ground state's, with the atoms held. The valence electrons relax about the hole. The hole is spherical and has no spin, and the other core electrons are frozen, so there are no multiplets, spin–orbit splittings, satellites or widths. The structures were relaxed beforehand in our DFT code's HSE06. The runs have the one k-point (¼, ¼, ¼). The electron leaves the cell, and the hole's periodic images are removed by this study's own solution of Komsa and Pasquarello's model, with the layers' calculated optical permittivities. That leaves a lone hole at its nearest interface, with the thick layer on each side going on for ever, and with any layer of under 8.5 Å between them as it is. No layer has free carriers. The defect has the lowest form that a search found near its site, from starts that were built by rule or proposed by learned potentials. It's named as it was built, and its bonds show what it became. Only a few of the added and near atoms have a hole. Most near ones were picked for a bond to an added atom or for the largest change of their potential in our DFT code, so they aren't typical. Each charge has the spin that a search for lower electronic states found in our DFT code, and keeps it with the hole. Of the charges that stayed at the defect, those given are up to three that HSE06 has lowest as the Fermi level crosses the upper half of the gap of amorphous In₃GaZn₂O₈, with the one at its top, and the neutral one of a bare O vacancy. None under −4 was tried, and those over +4 only for some impurities and added protons. The defect's own images are removed by that model too, with static permittivities, and its cell is lined up with the clean stack at the far atoms. Each binding energy is calculated as a difference from the same line in a gas, and put on an absolute scale by the measured O 1s at 539.9 eV in H₂O (as given in Huang, J. Chem. Theory Comput., 20, 7990, 2024). A shift uses no measured value. The valence edge of amorphous In₃GaZn₂O₈ is its bulk's, at the layer's middle in the clean stack, in each functional's own bands, and a crystal's includes spin–orbit coupling. Its distance from this cell's last filled level is our DFT code's, with r²SCAN's for PBEsol. A measurement from the Fermi level is higher by that level's height over the edge. Against measurements, this study's HSE06 values (r²SCAN's at metals) were off on average by 0.32 eV (28.4%) in 55 shifts of atoms at interfaces or defects (with the right sign in 50 of the 51 of 0.3 eV or more), 0.33 eV (12.1%) in 16 shifts between layers (with the right sign in 16 of the 16 of 0.3 eV or more) and 0.42 eV (42% of a typical shift of 1 eV) in 38 lines counted from another element's or from a metal's Fermi level. Our marks are 25% with nine right signs in ten for each of the first two groups, and 0.5 eV for the third. By those, the first misses. Without GeO₂'s values, whose miss led us to change Ge's PAW file, the first group was 0.29 eV (26.6%) off, and the first misses. 49 more measured values have no calculated one. A measured peak's assignment to a bonding is itself often inferred, and some were measured on another shell, as Ga's and Ge's 3d. Of the shifts in the first two groups, O's 12 were 0.50 eV (32.1%) off. As a test of the frozen core, HSE06's shifts between gas molecules were set against all-electron ΔSCF in PySCF: O 1s was, on average over 15 shifts, 0.02 eV (1%) off. Each value is one atom's, in one small model, and atoms of one bonding differ by a few tenths of an eV in a glass. The core is frozen but for the hole."], "members": [{"member": "a vacancy of O (built at O249), 4.0 Å into the amorphous In₃GaZn₂O₈ from interface 1: O218, 1.5 Å from the defect's centre, with bonds to three In and one Zn", "note": "With the defect in charge 0, the defect has rebonded, and left the site at which it was built; O218 lies 1.4 Å from its own site in the clean stack; 7 bonds beyond the defect's own atoms have formed or broken, so the changes include a rearrangement of the stack.", "HSE06": 0.64, "r²SCAN": 0.64, "PBEsol": 0.63}, {"member": "a vacancy of O (built at O257), 0.5 Å into the amorphous In₃GaZn₂O₈ from interface 1: O130, 2.5 Å from the defect's centre, with bonds to two Hf and one Ga", "HSE06": -0.21, "r²SCAN": -0.19, "PBEsol": -0.17}, {"member": "a vacancy of O (built at O257), 0.5 Å into the amorphous In₃GaZn₂O₈ from interface 1: O195, 4.6 Å from the defect's centre, with bonds to three In and one Hf", "HSE06": 0.08, "r²SCAN": 0.08, "PBEsol": 0.08}, {"member": "a vacancy of O (built at O182), 0.4 Å into the amorphous HfO₂ from interface 1: O129, 2.4 Å from the defect's centre, with bonds to three Hf", "HSE06": -0.05, "r²SCAN": -0.05, "PBEsol": -0.07}, {"member": "a vacancy of O (built at O182), 0.4 Å into the amorphous HfO₂ from interface 1: O198, 5.0 Å from the defect's centre, with bonds to three Hf", "HSE06": 0.06, "r²SCAN": 0.05, "PBEsol": 0.04}, {"member": "a vacancy of O (built at O187), 4.4 Å into the amorphous HfO₂ from interface 1: O242, 4.9 Å from the defect's centre, with bonds to two Hf and one Zn", "HSE06": 0.01, "r²SCAN": 0.04}, {"member": "a vacancy of O (built at O187), 4.4 Å into the amorphous HfO₂ from interface 1: O97, 2.5 Å from the defect's centre, with bonds to four Hf", "HSE06": 0.03, "r²SCAN": 0.06}], "agreement": {"margin": 0.1, "all methods": {"on_each_member's_sign": {"agree": 2, "disagree": 0, "too_close_to_tell": 5}, "on_each_pair's_order": {"agree": 11, "disagree": 0, "too_close_to_tell": 10}}, "r²SCAN against HSE06": {"on_each_member's_sign": {"agree": 2, "disagree": 0, "too_close_to_tell": 5}, "on_each_pair's_order": {"agree": 12, "disagree": 0, "too_close_to_tell": 9}, "mean_difference": 0.01, "mean_absolute_difference_as_percent_of_the_mean_size": 8.3, "mean_absolute_difference_in_changes_between_members_as_percent_of_their_mean_size": 7.0}, "PBEsol against HSE06": {"on_each_member's_sign": {"agree": 2, "disagree": 0, "too_close_to_tell": 3}, "on_each_pair's_order": {"agree": 8, "disagree": 0, "too_close_to_tell": 2}, "mean_difference": -0.002, "mean_absolute_difference_as_percent_of_the_mean_size": 8.7, "mean_absolute_difference_in_changes_between_members_as_percent_of_their_mean_size": 7.7}}}, {"quantity": "the change that the defect makes in an atom's Zn 2p binding energy, in eV, with the defect in charge +2", "methods_and_checks": ["XPS binding energies by ΔSCF in VASP 6.6.1, with plane waves to 420 eV and PAW potentials, in the screened hybrid HSE06, the meta-GGA r²SCAN and the GGA PBEsol, each self-consistent. A binding energy is the total energy with one core electron taken from one atom, less the ground state's, with the atoms held. The valence electrons relax about the hole. The hole is spherical and has no spin, and the other core electrons are frozen, so there are no multiplets, spin–orbit splittings, satellites or widths. The structures were relaxed beforehand in our DFT code's HSE06. The runs have the one k-point (¼, ¼, ¼). The electron leaves the cell, and the hole's periodic images are removed by this study's own solution of Komsa and Pasquarello's model, with the layers' calculated optical permittivities. That leaves a lone hole at its nearest interface, with the thick layer on each side going on for ever, and with any layer of under 8.5 Å between them as it is. No layer has free carriers. The defect has the lowest form that a search found near its site, from starts that were built by rule or proposed by learned potentials. It's named as it was built, and its bonds show what it became. Only a few of the added and near atoms have a hole. Most near ones were picked for a bond to an added atom or for the largest change of their potential in our DFT code, so they aren't typical. Each charge has the spin that a search for lower electronic states found in our DFT code, and keeps it with the hole. Of the charges that stayed at the defect, those given are up to three that HSE06 has lowest as the Fermi level crosses the upper half of the gap of amorphous In₃GaZn₂O₈, with the one at its top, and the neutral one of a bare O vacancy. None under −4 was tried, and those over +4 only for some impurities and added protons. The defect's own images are removed by that model too, with static permittivities, and its cell is lined up with the clean stack at the far atoms. Each binding energy is calculated as a difference from the same line in a gas, and put on an absolute scale by the measured Zn 2p₃/₂ at 1029.1 eV in Zn (as given in J. Chem. Phys., 68, 696, 1978). A shift uses no measured value. The valence edge of amorphous In₃GaZn₂O₈ is its bulk's, at the layer's middle in the clean stack, in each functional's own bands, and a crystal's includes spin–orbit coupling. Its distance from this cell's last filled level is our DFT code's, with r²SCAN's for PBEsol. A measurement from the Fermi level is higher by that level's height over the edge. Against measurements, this study's HSE06 values (r²SCAN's at metals) were off on average by 0.32 eV (28.4%) in 55 shifts of atoms at interfaces or defects (with the right sign in 50 of the 51 of 0.3 eV or more), 0.33 eV (12.1%) in 16 shifts between layers (with the right sign in 16 of the 16 of 0.3 eV or more) and 0.42 eV (42% of a typical shift of 1 eV) in 38 lines counted from another element's or from a metal's Fermi level. Our marks are 25% with nine right signs in ten for each of the first two groups, and 0.5 eV for the third. By those, the first misses. Without GeO₂'s values, whose miss led us to change Ge's PAW file, the first group was 0.29 eV (26.6%) off, and the first misses. 49 more measured values have no calculated one. A measured peak's assignment to a bonding is itself often inferred, and some were measured on another shell, as Ga's and Ge's 3d. As a test of the frozen core, HSE06's shifts between gas molecules were set against all-electron ΔSCF in PySCF: Zn 2p was, on average over 2 shifts, 0.07 eV (5%) too small. Each value is one atom's, in one small model, and atoms of one bonding differ by a few tenths of an eV in a glass. The core is frozen but for the hole."], "members": [{"member": "a vacancy of O (built at O249), 4.0 Å into the amorphous In₃GaZn₂O₈ from interface 1: Zn42, 2.1 Å from the defect's centre, with bonds to four O", "note": "With the defect in charge +2, the defect has rebonded, and left the site at which it was built; O218 lies 2.6 Å from its own site in the clean stack; O218 has moved onto the site of O249.", "HSE06": 0.87, "r²SCAN": 0.8, "PBEsol": 0.73}, {"member": "a vacancy of O (built at O257), 0.5 Å into the amorphous In₃GaZn₂O₈ from interface 1: Zn51, 2.1 Å from the defect's centre, with bonds to three O", "note": "With the defect in charge +2, 6 bonds beyond the defect's own atoms have formed or broken, so the changes include a rearrangement of the stack.", "HSE06": 1.52, "r²SCAN": 1.45, "PBEsol": 1.3}, {"member": "a vacancy of O (built at O182), 0.4 Å into the amorphous HfO₂ from interface 1: Zn55, 2.0 Å from the defect's centre, with bonds to four O", "note": "With the defect in charge +2, Hf143 lies 1.6 Å from its own site in the clean stack; 6 bonds beyond the defect's own atoms have formed or broken, so the changes include a rearrangement of the stack.", "HSE06": 0.47, "r²SCAN": 0.44}]}, {"quantity": "the change that the defect makes in an atom's Zn 2p binding energy, in eV, with the defect in charge 0", "methods_and_checks": ["XPS binding energies by ΔSCF in VASP 6.6.1, with plane waves to 420 eV and PAW potentials, in the screened hybrid HSE06, the meta-GGA r²SCAN and the GGA PBEsol, each self-consistent. A binding energy is the total energy with one core electron taken from one atom, less the ground state's, with the atoms held. The valence electrons relax about the hole. The hole is spherical and has no spin, and the other core electrons are frozen, so there are no multiplets, spin–orbit splittings, satellites or widths. The structures were relaxed beforehand in our DFT code's HSE06. The runs have the one k-point (¼, ¼, ¼). The electron leaves the cell, and the hole's periodic images are removed by this study's own solution of Komsa and Pasquarello's model, with the layers' calculated optical permittivities. That leaves a lone hole at its nearest interface, with the thick layer on each side going on for ever, and with any layer of under 8.5 Å between them as it is. No layer has free carriers. The defect has the lowest form that a search found near its site, from starts that were built by rule or proposed by learned potentials. It's named as it was built, and its bonds show what it became. Only a few of the added and near atoms have a hole. Most near ones were picked for a bond to an added atom or for the largest change of their potential in our DFT code, so they aren't typical. Each charge has the spin that a search for lower electronic states found in our DFT code, and keeps it with the hole. Of the charges that stayed at the defect, those given are up to three that HSE06 has lowest as the Fermi level crosses the upper half of the gap of amorphous In₃GaZn₂O₈, with the one at its top, and the neutral one of a bare O vacancy. None under −4 was tried, and those over +4 only for some impurities and added protons. The defect's own images are removed by that model too, with static permittivities, and its cell is lined up with the clean stack at the far atoms. Each binding energy is calculated as a difference from the same line in a gas, and put on an absolute scale by the measured Zn 2p₃/₂ at 1029.1 eV in Zn (as given in J. Chem. Phys., 68, 696, 1978). A shift uses no measured value. The valence edge of amorphous In₃GaZn₂O₈ is its bulk's, at the layer's middle in the clean stack, in each functional's own bands, and a crystal's includes spin–orbit coupling. Its distance from this cell's last filled level is our DFT code's, with r²SCAN's for PBEsol. A measurement from the Fermi level is higher by that level's height over the edge. Against measurements, this study's HSE06 values (r²SCAN's at metals) were off on average by 0.32 eV (28.4%) in 55 shifts of atoms at interfaces or defects (with the right sign in 50 of the 51 of 0.3 eV or more), 0.33 eV (12.1%) in 16 shifts between layers (with the right sign in 16 of the 16 of 0.3 eV or more) and 0.42 eV (42% of a typical shift of 1 eV) in 38 lines counted from another element's or from a metal's Fermi level. Our marks are 25% with nine right signs in ten for each of the first two groups, and 0.5 eV for the third. By those, the first misses. Without GeO₂'s values, whose miss led us to change Ge's PAW file, the first group was 0.29 eV (26.6%) off, and the first misses. 49 more measured values have no calculated one. A measured peak's assignment to a bonding is itself often inferred, and some were measured on another shell, as Ga's and Ge's 3d. As a test of the frozen core, HSE06's shifts between gas molecules were set against all-electron ΔSCF in PySCF: Zn 2p was, on average over 2 shifts, 0.07 eV (5%) too small. Each value is one atom's, in one small model, and atoms of one bonding differ by a few tenths of an eV in a glass. The core is frozen but for the hole."], "members": [{"member": "a vacancy of O (built at O249), 4.0 Å into the amorphous In₃GaZn₂O₈ from interface 1: Zn42, 2.1 Å from the defect's centre, with bonds to four O", "note": "With the defect in charge 0, the defect has rebonded, and left the site at which it was built; O218 lies 1.4 Å from its own site in the clean stack; 7 bonds beyond the defect's own atoms have formed or broken, so the changes include a rearrangement of the stack.", "r²SCAN": 0.51, "PBEsol": 0.5}, {"member": "a vacancy of O (built at O257), 0.5 Å into the amorphous In₃GaZn₂O₈ from interface 1: Zn51, 1.6 Å from the defect's centre, with bonds to three O and one Ga", "HSE06": 0.24, "r²SCAN": 0.27, "PBEsol": 0.24}, {"member": "a vacancy of O (built at O182), 0.4 Å into the amorphous HfO₂ from interface 1: Zn55, 1.7 Å from the defect's centre, with bonds to three O and one In", "HSE06": -0.33, "r²SCAN": -0.31, "PBEsol": -0.25}]}, {"quantity": "the change that the defect makes in an atom's Hf 4f binding energy, in eV, with the defect in charge 0", "methods_and_checks": ["XPS binding energies by ΔSCF in VASP 6.6.1, with plane waves to 420 eV and PAW potentials, in the screened hybrid HSE06, the meta-GGA r²SCAN and the GGA PBEsol, each self-consistent. A binding energy is the total energy with one core electron taken from one atom, less the ground state's, with the atoms held. The valence electrons relax about the hole. The hole is spherical and has no spin, and the other core electrons are frozen, so there are no multiplets, spin–orbit splittings, satellites or widths. The structures were relaxed beforehand in our DFT code's HSE06. The runs have the one k-point (¼, ¼, ¼). The electron leaves the cell, and the hole's periodic images are removed by this study's own solution of Komsa and Pasquarello's model, with the layers' calculated optical permittivities. That leaves a lone hole at its nearest interface, with the thick layer on each side going on for ever, and with any layer of under 8.5 Å between them as it is. No layer has free carriers. The defect has the lowest form that a search found near its site, from starts that were built by rule or proposed by learned potentials. It's named as it was built, and its bonds show what it became. Only a few of the added and near atoms have a hole. Most near ones were picked for a bond to an added atom or for the largest change of their potential in our DFT code, so they aren't typical. Each charge has the spin that a search for lower electronic states found in our DFT code, and keeps it with the hole. Of the charges that stayed at the defect, those given are up to three that HSE06 has lowest as the Fermi level crosses the upper half of the gap of amorphous In₃GaZn₂O₈, with the one at its top, and the neutral one of a bare O vacancy. None under −4 was tried, and those over +4 only for some impurities and added protons. The defect's own images are removed by that model too, with static permittivities, and its cell is lined up with the clean stack at the far atoms. Each binding energy is calculated as a difference from the same line in a gas. A shift uses no measured value. The valence edge of amorphous In₃GaZn₂O₈ is its bulk's, at the layer's middle in the clean stack, in each functional's own bands, and a crystal's includes spin–orbit coupling. Its distance from this cell's last filled level is our DFT code's, with r²SCAN's for PBEsol. A measurement from the Fermi level is higher by that level's height over the edge. Against measurements, this study's HSE06 values (r²SCAN's at metals) were off on average by 0.32 eV (28.4%) in 55 shifts of atoms at interfaces or defects (with the right sign in 50 of the 51 of 0.3 eV or more), 0.33 eV (12.1%) in 16 shifts between layers (with the right sign in 16 of the 16 of 0.3 eV or more) and 0.42 eV (42% of a typical shift of 1 eV) in 38 lines counted from another element's or from a metal's Fermi level. Our marks are 25% with nine right signs in ten for each of the first two groups, and 0.5 eV for the third. By those, the first misses. Without GeO₂'s values, whose miss led us to change Ge's PAW file, the first group was 0.29 eV (26.6%) off, and the first misses. 49 more measured values have no calculated one. A measured peak's assignment to a bonding is itself often inferred, and some were measured on another shell, as Ga's and Ge's 3d. As a test of the frozen core, HSE06's shifts between gas molecules were set against all-electron ΔSCF in PySCF: Hf 4f was, on average over 3 shifts, 0.29 eV (21%) too large. Each value is one atom's, in one small model, and atoms of one bonding differ by a few tenths of an eV in a glass. The core is frozen but for the hole."], "members": [{"member": "a vacancy of O (built at O257), 0.5 Å into the amorphous In₃GaZn₂O₈ from interface 1: Hf174, 2.1 Å from the defect's centre, with bonds to five O", "HSE06": 0.07, "r²SCAN": 0.07, "PBEsol": 0.09}, {"member": "a vacancy of O (built at O182), 0.4 Å into the amorphous HfO₂ from interface 1: Hf143, 2.3 Å from the defect's centre, with bonds to five O", "HSE06": -0.16, "r²SCAN": -0.16, "PBEsol": -0.14}, {"member": "a vacancy of O (built at O187), 4.4 Å into the amorphous HfO₂ from interface 1: Hf165, 2.1 Å from the defect's centre, with bonds to six O and one Hf", "HSE06": -0.56}]}, {"quantity": "the change that the defect makes in an atom's Hf 4f binding energy, in eV, with the defect in charge +2", "methods_and_checks": ["XPS binding energies by ΔSCF in VASP 6.6.1, with plane waves to 420 eV and PAW potentials, in the screened hybrid HSE06, the meta-GGA r²SCAN and the GGA PBEsol, each self-consistent. A binding energy is the total energy with one core electron taken from one atom, less the ground state's, with the atoms held. The valence electrons relax about the hole. The hole is spherical and has no spin, and the other core electrons are frozen, so there are no multiplets, spin–orbit splittings, satellites or widths. The structures were relaxed beforehand in our DFT code's HSE06. The runs have the one k-point (¼, ¼, ¼). The electron leaves the cell, and the hole's periodic images are removed by this study's own solution of Komsa and Pasquarello's model, with the layers' calculated optical permittivities. That leaves a lone hole at its nearest interface, with the thick layer on each side going on for ever, and with any layer of under 8.5 Å between them as it is. No layer has free carriers. The defect has the lowest form that a search found near its site, from starts that were built by rule or proposed by learned potentials. It's named as it was built, and its bonds show what it became. Only a few of the added and near atoms have a hole. Most near ones were picked for a bond to an added atom or for the largest change of their potential in our DFT code, so they aren't typical. Each charge has the spin that a search for lower electronic states found in our DFT code, and keeps it with the hole. Of the charges that stayed at the defect, those given are up to three that HSE06 has lowest as the Fermi level crosses the upper half of the gap of amorphous In₃GaZn₂O₈, with the one at its top, and the neutral one of a bare O vacancy. None under −4 was tried, and those over +4 only for some impurities and added protons. The defect's own images are removed by that model too, with static permittivities, and its cell is lined up with the clean stack at the far atoms. Each binding energy is calculated as a difference from the same line in a gas. A shift uses no measured value. The valence edge of amorphous In₃GaZn₂O₈ is its bulk's, at the layer's middle in the clean stack, in each functional's own bands, and a crystal's includes spin–orbit coupling. Its distance from this cell's last filled level is our DFT code's, with r²SCAN's for PBEsol. A measurement from the Fermi level is higher by that level's height over the edge. Against measurements, this study's HSE06 values (r²SCAN's at metals) were off on average by 0.32 eV (28.4%) in 55 shifts of atoms at interfaces or defects (with the right sign in 50 of the 51 of 0.3 eV or more), 0.33 eV (12.1%) in 16 shifts between layers (with the right sign in 16 of the 16 of 0.3 eV or more) and 0.42 eV (42% of a typical shift of 1 eV) in 38 lines counted from another element's or from a metal's Fermi level. Our marks are 25% with nine right signs in ten for each of the first two groups, and 0.5 eV for the third. By those, the first misses. Without GeO₂'s values, whose miss led us to change Ge's PAW file, the first group was 0.29 eV (26.6%) off, and the first misses. 49 more measured values have no calculated one. A measured peak's assignment to a bonding is itself often inferred, and some were measured on another shell, as Ga's and Ge's 3d. As a test of the frozen core, HSE06's shifts between gas molecules were set against all-electron ΔSCF in PySCF: Hf 4f was, on average over 3 shifts, 0.29 eV (21%) too large. Each value is one atom's, in one small model, and atoms of one bonding differ by a few tenths of an eV in a glass. The core is frozen but for the hole."], "members": [{"member": "a vacancy of O (built at O257), 0.5 Å into the amorphous In₃GaZn₂O₈ from interface 1: Hf174, 2.2 Å from the defect's centre, with bonds to five O", "note": "With the defect in charge +2, 6 bonds beyond the defect's own atoms have formed or broken, so the changes include a rearrangement of the stack.", "HSE06": 0.59, "r²SCAN": 0.54}, {"member": "a vacancy of O (built at O182), 0.4 Å into the amorphous HfO₂ from interface 1: Hf143, 3.5 Å from the defect's centre, with bonds to seven O", "note": "With the defect in charge +2, Hf143 lies 1.6 Å from its own site in the clean stack; 6 bonds beyond the defect's own atoms have formed or broken, so the changes include a rearrangement of the stack.", "HSE06": 0.48, "r²SCAN": 0.46, "PBEsol": 0.43}, {"member": "a vacancy of O (built at O187), 4.4 Å into the amorphous HfO₂ from interface 1: Hf165, 2.1 Å from the defect's centre, with bonds to seven O", "note": "With the defect in charge +2, the defect has rebonded, and left the site at which it was built; O242 lies 1.4 Å from its own site in the clean stack; O97 lies 2.2 Å from its own site in the clean stack; O97 has moved onto the site of O187; 6 bonds beyond the defect's own atoms have formed or broken, so the changes include a rearrangement of the stack.", "HSE06": 0.4}]}]}